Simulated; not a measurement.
{"formula": "Ca(HSeO3)2·H2O", "space_group": "P-1", "property": "refractive index and optical absorption", "method": {"name": "r²SCAN by independent particles, moved to HSE06's gap, without excitons, local fields, phonons or spin–orbit coupling", "program": "dft", "known_error": "In our tests on 54 crystals with direct gaps over 1.2 eV, it missed the refractive index measured below the gap by 3% on average, while Abbe numbers were about a quarter too high, and absorption near the edge was often only half the measured."}, "notes": ["Coordinates of k are in the reciprocal axes of the conventional cell.", "The remaining notes are on the crystal's structure and ground state.", "The gap in r²SCAN is typically 20 to 30% too narrow, by our tests."], "values": {"refractive_index_at_long_wavelengths": 1.72, "electronic_permittivity": 2.96, "refractive_index_at_589_nm": 1.74, "refractive_index_at_589_nm_by_polarisation": {"at 45° from c": 1.71, "at 44° from a": 1.72, "at 28° from b": 1.79}, "birefringence_at_long_wavelengths": 0.073, "birefringence_at_589_nm": 0.078, "abbe_number": 44, "onset_of_direct_absorption_at_1_per_μm_eV": 5.98, "onset_above_band_gap_eV": 0.13, "onset_of_direct_absorption_at_10_per_μm_eV": 6.36, "direct_absorption_at_589_nm_per_μm": 0, "efficiency_of_an_ideal_solar_cell_0.5_μm_thick_by_direct_absorption_percent": 0.0}, "structure": {"cell": {"a": 6.736, "b": 6.946, "c": 7.387, "alpha": 71.78, "beta": 89.44, "gamma": 88.43}, "sites": [["Ca", "2i", 0.1213, 0.2724, 0.4255], ["H", "2i", 0.0139, 0.0438, 0.1546], ["H", "2i", 0.2937, 0.7116, 0.0133], ["H", "2i", 0.3266, 0.9308, 0.8831], ["H", "2i", 0.4658, 0.7404, 0.763], ["Se", "2i", 0.1364, 0.3204, 0.9001], ["Se", "2i", 0.3438, 0.7529, 0.4617], ["O", "2i", 0.0938, 0.579, 0.1493], ["O", "2i", 0.1076, 0.1573, 0.1414], ["O", "2i", 0.1442, 0.1429, 0.7859], ["O", "2i", 0.1904, 0.9155, 0.5214], ["O", "2i", 0.2079, 0.5442, 0.543], ["O", "2i", 0.3953, 0.7989, 0.9346], ["O", "2i", 0.4731, 0.2894, 0.3549]], "relaxed_in": "r²SCAN", "starting_structure": "a calculated one from the Materials Project"}, "ground_state": {"method": "r²SCAN", "program": "dft", "energy_above_hull_meV_per_atom": 0, "magnetic_order": "none"}, "notes_on_the_results": {"notes": ["Every transition is moved up by 1.04 eV, which makes the least direct gap 5.92 eV, as in HSE06. The band gap in HSE06 is 5.85 eV, and without phonons nothing is absorbed between the two.", "The transition across r²SCAN's least direct gap, at a point near k = (0.4, 0.16, 0.43), is weak: its Kane energy 2|p|²/m is 0.10 eV, as a mean over polarisations. The first transition at that point whose mean Kane energy is 1 eV or more lies 1.16 eV higher.", "Some polarisation reaches 1 per μm at 5.93 eV, and at 6.21 eV all of them do, a spread of 0.28 eV. The first polarisation lies at 16° from c and the last at 20° from b, 73° apart.", "Up to 13 eV, the mean ε₂, smoothed, has peaks of 3.0 at 7.5 eV and 2.8 at 11.2 eV.", "The onsets share the error of HSE06's gap. In our tests on crystals other than halides to which it gave 4 to 6 eV, HSE06 missed 14 measured band gaps by 0.4 eV on average, nearly always too narrow, and 28 edges of absorption by as much, either way."]}, "run_times": {"this_property": ["HSE06 single point with band energies (28 atoms, 3×3×3 k-mesh, bands at 9 k-points): 42 s on 16 vCPUs (AMD EPYC).", "r²SCAN single point with independent-particle optics, 2 runs (28 atoms, 64 k-points): 17 s (1 k-point for the optics, 59 empty bands) and 5.0 min (85 empty bands) on 16 vCPUs (AMD EPYC).", "Together these used 95 vCPU-minutes."]}}